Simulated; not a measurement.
{"formula": "Li3BiMg2O6", "space_group": "C2/m", "property": "effective masses", "method": {"name": "r²SCAN without spin–orbit coupling or phonons, as the bare bands' conductivity masses, averaged over each edge's carriers at 300 K", "program": "The DFT code and BoltzTraP2 26.3.1", "known_error": "In our tests against HSE06 with spin–orbit coupling, r²SCAN's mean masses were 8% off for the electrons of 12 semiconductors and 13% off for the holes of nine, which were mostly too light."}, "notes": ["A carrier's mass is the harmonic mean over directions.", "The distance to the next band is the least at one k-point, among the states within 0.1 eV of the edge.", "Spin–orbit coupling on its heavy atoms can change the masses markedly.", "Coordinates of k are in the reciprocal axes of the conventional cell.", "The remaining notes are on the crystal's structure and ground state.", "The gap in r²SCAN is typically 20 to 30% too narrow, by our tests."], "structure": {"cell": {"a": 5.286, "b": 9.17, "c": 5.218, "beta": 109.47}, "sites": [["Li", "2a", 0, 0, 0], ["Li", "4g", 0, 0.3242, 0], ["Bi", "2d", 0, 0.5, 0.5], ["Mg", "4h", 0, 0.1664, 0.5], ["O", "4i", 0.2444, 0, 0.7321], ["O", "8j", 0.2433, 0.3336, 0.7347]], "relaxed_in": "r²SCAN", "starting_structure": "a calculated one from the Open Quantum Materials Database"}, "values": {"electron_mass_mₑ": 0.67, "electron_masses_by_direction_mₑ": {"at 9° from the normal to the bc plane": 0.59, "along b": 0.6, "at 9° from c": 0.89}, "electron_density_of_states_mass_mₑ": 0.65, "effective_density_of_conduction_states_at_300_K_per_cm3": 1.3e+19, "conduction_bottom_at": "Γ", "distance_to_the_next_conduction_band_eV": 4.25, "hole_mass_mₑ": 2.5, "hole_masses_by_direction_mₑ": {"at 8° from the normal to the ab plane": 1.3, "at 8° from a": 3.7, "along b": 5.5}, "hole_density_of_states_mass_mₑ": 5.4, "effective_density_of_valence_states_at_300_K_per_cm3": 3.1e+20, "valence_top_at": "zone-boundary point k = (0, 1, 0)", "distance_to_the_next_valence_band_eV": 0.08}, "ground_state": {"method": "r²SCAN", "program": "dft", "energy_above_hull_meV_per_atom": 0, "magnetic_order": "none"}, "run_times": {"this_property": ["r²SCAN single point with band energies, 5 runs (12 atoms, 100 k-points): from 4 s (bands at 309 k-points) to 8 s (bands at 320 k-points) on 16 vCPUs, summing to 33 s.", "BoltzTraP2, band interpolation and Boltzmann transport (12 atoms, 6 bands, 684 irreducible k-points): 13 s on 4 vCPUs (Intel Xeon).", "Together these used 9.7 vCPU-minutes."]}}